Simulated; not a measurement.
{"subject": "Diffusion of one O adatom on Ru(10-10)", "series": ["Adatoms on Ru(10-10), in which the adatom changes", "O adatoms on metals' hcp (10-10) faces, in which the substrate's metal changes"], "substrate": "The cell has Ru₆₄ and one adatom, in 10.76 × 8.49 Å at 90°, and is 23.3 Å high. It was cut from the hcp crystal (a = 2.691 Å in PBEsol, and r²SCAN+rVV10's c/a of 1.577), with close-packed rows along x, and its lowest 24 atoms are held. The clean slab was relaxed in each semilocal method, also from one random shake, which found nothing lower by over 0.02 eV. No other reconstruction was tried, whatever the real face does.", "method": {"PBEsol": "Plane-wave PAW in the DFT code, with a cutoff of 510 eV (the middle of a smooth one), 3 × 4 k-points shifted off Γ, Gaussian smearing of 0.15 eV extrapolated to zero, and a dipole correction. Sites and saddles were run without spin, unless a test of each found a lower magnetic state. Each site and saddle is converged to 0.03 eV/Å on DFT's own forces, and each saddle's DFT curvature along its path is negative or nearly zero, unless a doubt says otherwise. Forces had an SCF tolerance of 1e-6 eV an atom, which is looser than the default. Each energy had the default, and the program's search for lower electronic states. In a magnetic slab that search keeps the order of the slab's moments.", "r²SCAN+rVV10": "Converged in the same way at its own lattice constant (+0.2%), with a cutoff of 570 eV. Its points began at PBEsol's, and it had no search of its own for other sites or paths.", "RPBE": "Converged in the same way at its own lattice constant (+1.6%), with a cutoff of 510 eV. Its points began at PBEsol's, and it had no search of its own for other sites or paths.", "search": "The learned potential PET-MAD-S v1.6.0, corrected to this case's 36 PBEsol points, proposed the structures. From 10 unlike places it found 4 sites and traced 8 paths between sites. Exchange with the surface's atoms isn't covered. Every energy here is DFT's, but which sites a saddle joins, and the stability of each point in other directions, rest on that corrected potential.", "left_out": "The energies have no zero-point or thermal part, and no spin–orbit coupling. The cell is neutral, and the surface has no defects but those named."}, "known_errors": ["Against 87 measured barriers on flat faces, mostly of metals, r²SCAN+rVV10's median error is 26% (0.08 eV), more often too high than too low, which misses our mark of 20%. Between cases that share an adatom or a substrate and differ by over 0.1 eV, it has the right order in 169 of 186 pairs, with a mean error of 47% of the mean difference. The measurements have errors too, and those of different laboratories sometimes differ severalfold. On the 67 that all three have, the median errors are 25% in r²SCAN+rVV10, 26% in PBEsol and 19% in RPBE.", "Against 26 measured adsorption energies of metal atoms, nearly all on metals, r²SCAN+rVV10's median error is 26% (0.53 eV; always guessing the measured median gives 15%), and it binds too strongly in 21. That misses our mark of 10%.", "A harder search from other starts, begun on another potential, was made for 24 random cases of this sort. It changed none of 31 barriers by over 0.03 eV, and 2 more had a value in only one of the searches. Rearranged structures are only met by chance, and it met one over 0.1 eV below the usual search's lowest in 1 of those cases. In one its lowest site was 1.6 eV (20%) higher.", "In 15 random cases on flat metals, two more layers with a finer k-mesh and more vacuum changed barriers by a mean of 0.01 eV (2% of their mean size) and at most 0.03 eV, and adsorption energies by a mean of 0.04 eV (1% or less of their mean size) and at most 0.14 eV. In 1 case the larger cell gave no barrier. In one more the two cells' lowest sites were unlike structures, 2.8 eV apart.", "In 11 random cases on flat metals, a wider cell changed barriers by a mean of 0.01 eV (3% of their mean size) and at most 0.07 eV, and adsorption energies by a mean of 0.04 eV (1% of their mean size) and at most 0.11 eV. In one more the two cells' lowest sites were unlike structures, 1.1 eV apart."], "meanings": "An adsorption energy is from the clean slab and the free atom, and is negative where the atom binds. A barrier for hopping is the highest saddle on the lowest route that was found from the adatom's lowest site to a copy of it, less that site's energy. A structure counts as rearranged, and not as a site, if an atom of the slab has left its place, or if the adatom lies over 2 Å below where it would touch the slab from above (by covalent radii).", "doubts": ["Some of these results are doubtful; see the notes after them."], "energies_eV": {"barrier for hopping, in the easiest direction": {"PBEsol": 0.481, "r²SCAN+rVV10": 0.493, "RPBE": 0.418}, "adsorption energy": {"PBEsol": -6.303, "r²SCAN+rVV10": -5.707, "RPBE": -5.3}}, "agreement_between_methods": ["The barrier for hopping spans 0.075 eV among these 3 methods, or 16% of their mean size.", "The adsorption energy spans 1.003 eV among these 3 methods, or 17% of their mean size.", "They agree on the sign of each energy that more than one of them gives."], "rates_per_second": {"about": "At 25, 100, 250 and 400 °C, for crossing one copy of that saddle from the site that its barrier counts from, by transition-state theory with no tunnelling or recrossing. Every method takes PBEsol's prefactors, which treat the adatom alone, on a held slab, as a quantum harmonic oscillator. The prefactors haven't been checked against measurements, and an error of 0.1 eV in a barrier changes a rate 49-fold at 25 °C and 5.6-fold at 400 °C.", "hopping, in the easiest direction": {"prefactor": "8.7e12, 8.6e12, 8.4e12, 8.4e12 (from vibrations of 9.6, 9.9 and 16.1 THz at the site, and 10.5 and 17.3 THz across the saddle)", "PBEsol": "6.4e4, 2.7e6, 2.0e8, 2.1e9", "r²SCAN+rVV10": "4.0e4, 1.9e6, 1.5e8, 1.7e9", "RPBE": "7.5e5, 1.9e7, 7.9e8, 6.2e9", "fastest_over_slowest": "19, 10, 5.3, 3.6"}}, "routes_in_PBEsol": {"barrier for hopping, in the easiest direction": "Routes of this height span the whole plane. On the corrected potential one of them has 2 moves, of 1.6 and 1.6 Å, and advances by (2.7, 0.0) Å."}, "sites_and_saddles_in_PBEsol": {"lowest site": {"place": "1.1 Å from a hollow of the trough", "nearest_neighbours_A": "2 Ru at 2.01, 1 Ru at 2.02", "height_over_the_clean_slab's_outermost_atom_A": 1.09, "most_displaced_atom_of_the_slab": "Ru, by 0.07 Å", "adatom's_Bader_charge_e": -0.83, "adatom's_Hirshfeld_moment_muB": 0.0, "change_in_the_work_function_eV": 0.13, "atoms_around_the_adatom_A": "O 0.00 0.00 0.00; Ru -1.32 -1.10 -1.03; Ru 1.32 -1.10 -1.03; Ru 0.00 1.04 -1.72; Ru -2.71 1.06 -1.75; Ru 2.71 1.06 -1.75; Ru 0.00 -1.08 -3.31; Ru -1.37 3.19 -1.09; Ru 1.37 3.19 -1.09; Ru 0.00 -3.21 -1.77"}, "saddle of the hop": {"energy_over_the_lowest_site_eV": 0.481, "place": "0.9 Å from a long bridge, in the trough", "nearest_neighbours_A": "1 Ru at 1.91, 1 Ru at 1.97", "height_over_the_clean_slab's_outermost_atom_A": 1.08, "most_displaced_atom_of_the_slab": "Ru, by 0.05 Å", "adatom's_Bader_charge_e": -0.81, "adatom's_Hirshfeld_moment_muB": 0.0, "change_in_the_work_function_eV": 0.12, "adatom's_rough_share_of_the_motion_along_the_path": 0.94, "atoms_around_the_adatom_A": "O 0.00 0.00 0.00; Ru -0.57 1.48 -1.06; Ru 0.75 -0.64 -1.70; Ru -1.97 -0.66 -1.74; Ru 2.11 1.52 -1.06; Ru -0.63 -2.80 -1.06; Ru 2.11 -2.79 -1.07; Ru 0.75 1.48 -3.29; Ru -3.33 1.48 -1.08; Ru 3.42 -0.65 -1.74; Ru 0.73 3.60 -1.75; Ru -1.95 1.48 -3.28; Ru -0.60 -0.64 -4.04"}, "other site 1": {"energy_over_the_lowest_site_eV": 0.114, "place": "a short bridge, on a row", "nearest_neighbours_A": "2 Ru at 1.88", "height_over_the_clean_slab's_outermost_atom_A": 1.44, "most_displaced_atom_of_the_slab": "Ru, by 0.17 Å", "adatom's_Bader_charge_e": -0.79, "adatom's_Hirshfeld_moment_muB": 0.0, "change_in_the_work_function_eV": 0.24, "atoms_around_the_adatom_A": "O 0.00 0.00 0.00; Ru -1.39 0.00 -1.28; Ru 1.39 0.00 -1.28; Ru 0.00 2.13 -2.13; Ru 0.00 -2.13 -2.13; Ru 0.00 0.00 -3.66; Ru 2.68 2.09 -2.09; Ru 2.68 -2.09 -2.09; Ru -2.68 2.09 -2.09; Ru -2.68 -2.09 -2.09"}, "other site 2": {"energy_over_the_lowest_site_eV": 0.147, "place": "0.3 Å from a long bridge, in the trough", "nearest_neighbours_A": "2 Ru at 2.03, 1 Ru at 2.04", "height_over_the_clean_slab's_outermost_atom_A": 0.89, "most_displaced_atom_of_the_slab": "Ru, by 0.06 Å", "adatom's_Bader_charge_e": -0.85, "adatom's_Hirshfeld_moment_muB": 0.0, "change_in_the_work_function_eV": 0.05, "atoms_around_the_adatom_A": "O 0.00 0.00 0.00; Ru -1.34 -0.28 -1.50; Ru 1.34 -0.28 -1.50; Ru 0.00 1.84 -0.87; Ru 0.00 -2.43 -0.84; Ru -2.73 1.90 -0.88; Ru 2.73 1.90 -0.88; Ru -2.72 -2.41 -0.88; Ru 2.72 -2.41 -0.88; Ru -1.36 1.85 -3.09; Ru 1.36 1.85 -3.09; Ru 0.00 -0.27 -3.86; Ru 1.35 -2.37 -3.07; Ru -1.35 -2.37 -3.07"}}, "clean_surface": {"work_function_eV": {"PBEsol": 4.86, "r²SCAN+rVV10": 4.87, "RPBE": 4.57}, "top_layer's_d_band_centre_from_the_Fermi_level_eV": {"PBEsol": {"Ru": -1.56}}, "largest_Hirshfeld_moment_of_an_atom_muB": {"PBEsol": 0.0, "r²SCAN+rVV10": 0.99, "RPBE": 0.15}}, "free_atom": {"moment_muB": {"PBEsol": 2.0, "r²SCAN+rVV10": 2.0, "RPBE": 2.0}}, "notes_on_the_results": {"doubts": ["For the other site 1, the program warned in r²SCAN+rVV10 of uncompensated moments.", "For the clean slab, the program warned in RPBE that it couldn't confirm the electronic state as the lowest.", "The clean slab is magnetic in r²SCAN+rVV10 (up to 0.99 μB on an atom) and RPBE (up to 0.15 μB on an atom), but not in PBEsol. That magnetism may be an error of the functional, which its values then carry."]}, "run_times": ["r²SCAN+rVV10 relaxation of a bulk metal in the DFT code (2 atoms): 12 s on 8 vCPUs (AMD EPYC).", "r²SCAN+rVV10 relaxation of a clean slab (64 atoms): 2,455 s on 16 vCPUs (AMD EPYC).", "PBEsol relaxation of a bulk metal in the DFT code (2 atoms): 8 s on 8 vCPUs (AMD EPYC).", "PBEsol relaxation of a clean slab, 2 runs (64 atoms): 76 to 280 s each on 16 vCPUs (AMD EPYC).", "search for sites and paths on the learned potential PET-MAD-S v1.6.0 (65 atoms): 455 s on 8 vCPUs (Intel Xeon).", "PBEsol single points that steer the search in the DFT code, 3 runs (65 atoms): 140 to 261 s each on 16 vCPUs (AMD EPYC, AMD EPYC 9755, Intel Xeon).", "search for sites and paths on the learned potential PET-MAD-S v1.6.0, corrected to the DFT points so far, 3 runs (65 atoms): 245 to 701 s each on 8 vCPUs (AMD EPYC).", "PBEsol points that settle a minimum, and its search for lower states, in the DFT code, 4 runs (65 atoms): 653 to 792 s each on 16 vCPUs (AMD EPYC, Intel Xeon).", "PBEsol points that settle a saddle, and its search for lower states, in the DFT code (65 atoms): 819 s on 16 vCPUs (AMD EPYC).", "PBEsol single point of a clean slab, with the search for lower states, in the DFT code (64 atoms): 369 s on 16 vCPUs (AMD EPYC).", "PBEsol states of a free atom in the DFT code (1 atoms): 16 s on 8 vCPUs (AMD EPYC).", "PBEsol single points for the adatom's vibrations in the DFT code, 2 runs (65 atoms): 232 to 321 s each on 16 vCPUs (AMD EPYC).", "r²SCAN+rVV10 single point of a clean slab, with the search for lower states, in the DFT code (64 atoms): 1,655 s on 16 vCPUs (AMD EPYC 9755).", "r²SCAN+rVV10 states of a free atom in the DFT code (1 atoms): 51 s on 8 vCPUs (AMD EPYC).", "r²SCAN+rVV10 points that settle a minimum, and its search for lower states, in the DFT code, 3 runs (65 atoms): 654 to 1,820 s each on 16 vCPUs (AMD EPYC).", "r²SCAN+rVV10 points that settle a saddle, and its search for lower states, in the DFT code (65 atoms): 3,096 s on 16 vCPUs (Intel Xeon).", "RPBE relaxation of a bulk metal in the DFT code (2 atoms): 8 s on 8 vCPUs (AMD EPYC).", "RPBE relaxation of a clean slab, 2 runs (64 atoms): 275 to 700 s each on 16 vCPUs (AMD EPYC).", "RPBE single point of a clean slab, with the search for lower states, in the DFT code (64 atoms): 2,084 s on 16 vCPUs (Intel Xeon).", "RPBE states of a free atom in the DFT code (1 atoms): 16 s on 8 vCPUs (AMD EPYC).", "RPBE points that settle a minimum, and its search for lower states, in the DFT code, 3 runs (65 atoms): 768 to 1,519 s each on 16 vCPUs (AMD EPYC, Intel Xeon).", "RPBE points that settle a saddle, and its search for lower states, in the DFT code (65 atoms): 721 s on 16 vCPUs (AMD EPYC)."]}